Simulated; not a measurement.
{"layers_of": "Cl", "formula": "Cl", "series": "Only the coverage changes.", "face": "tetragonal WSi₂(112)", "about": "Part of a network of reactions for the thermal atomic layer deposition of WSi2 on itself. The slab was cut from the crystal at rev-vdW-DF2's lattice (a = 3.226, c = 7.858 Å), and is 8.4 Å thick, with its lowest 57% of atoms held and Si outermost. In rev-vdW-DF2 it had the lowest surface energy of 19 endings of 9 low-index faces that aren't polar, each in its smallest cell, at chemical potentials midway between those of the film's equilibria with its two neighbouring solids. In rev-vdW-DF2's tests of this slab with Cl, CO and an adatom, a finer k-mesh than the energies' moved an energy of adsorption by up to 0.005 eV (0.3%), a wider cell (where the site was the same) by 0.04 eV (2.4%), and more held layers by 0.09 eV (5.5%), where the percentages are of those energies' mean size. Its outer atoms shift off their symmetric places, in patterns that lie within 0.02 eV a cell of one another. The film is taken to be this form of the crystal, though it may grow in another, or be amorphous.", "method": "Plane-wave PAW DFT in our DFT code. rev-vdW-DF2 made the structures and vibrations, from starts that learned potentials proposed, and r²SCAN+rVV10, optB88-vdW and RPBE are single points on those structures. optB88-vdW is close kin to rev-vdW-DF2, so their agreement shows little. RPBE has no dispersion, so it binds large fragments too weakly, to the slab and to each other. A star marks what is adsorbed. Energies are electronic, with no zero-point energy unless they say so. PET-MAD ran with D3 dispersion. The slab is W24Si60, with its lowest 48 atoms held, in a cell of 1.24 nm² by 25 Å, with a dipole correction. Its k-mesh is 2×2 shifted for structures and 3×3 for energies, which are extrapolated from a Gaussian smearing of 0.2 eV. Each energy had a search for lower electronic states. rev-vdW-DF2's also tested for a magnet, and the other methods have spin only where it found one. Each layer is the lowest that was found with every copy whole and touching the slab, and with no atom of the slab over about 1.8 Å from its site. It has to repeat with the cell, so an order that doesn't fit is missed. Copies may not come within bonding distance, of about 1.25 single bonds, except by metal, Si or B atoms, or as bare P. Nothing here tests a layer against breaking up, or against a compound of the film.", "known_errors": ["Against 9 binding energies of H, O and small molecules on Ru, Rh and Ir, derived from measurements, the mean absolute error was 0.33 eV (29% of the mean size) in rev-vdW-DF2, 0.49 (43%) in r²SCAN+rVV10, 0.33 (29%) in optB88-vdW and 0.29 (25%) in RPBE. In rev-vdW-DF2, all of them were too strong. RPBE's error is mostly that of NH₃ and two alkanes, which it binds too weakly or not at all. In rev-vdW-DF2, 7 differences between them of over 0.2 eV (0.61 on average) were 25% off, and 100% had the right sign. So rev-vdW-DF2 missed our pass mark (0.2 eV and 25%, with differences under 50% off and 85% right in sign). Trends between faces are barely tested. No measured case had a halogen, a precursor or a large ligand, or was on Mo or a compound.", "Against the 7 densest layers seen in vacuum on Ru and Rh, the mean absolute error was 0.10 of a layer (17% of the mean size) in rev-vdW-DF2, 0.14 (23%) in r²SCAN+rVV10, 0.10 (17%) in optB88-vdW and 0.08 (14%) in RPBE. Ours end where one more molecule binds by under 30 kT, partly at assumed temperatures, and Cl's and Br's were 56% and 31% too dense in rev-vdW-DF2, though slow sticking may limit the measured ones. Against 2 measured falls of binding with coverage on Ru, the mean absolute error was 0.18 eV (41% of the mean size) in rev-vdW-DF2, 0.15 (34%) in r²SCAN+rVV10, 0.18 (40%) in optB88-vdW and 0.07 (16%) in RPBE. So rev-vdW-DF2 met our pass mark (20% in the layers, and 0.2 eV and 50% in the falls). No measured case was of a large ligand, or on Mo or a compound.", "For 42 random fragments and faces, a search twice as long from another seed differed by 0.010 eV a copy on average over 216 counts (4% of their mean change with coverage), and 0.24 at worst, where no atom of the slab had moved by over 0.8 Å. Where one had, it was 0.037 eV a copy on average over 69 counts (11% of their mean change with coverage), and 0.23 at worst.", "In 54 random cases with no spin in the narrower cells, VASP's r²SCAN+rVV10 gave the changes in a copy's mean energy with coverage within 0.011 eV of this program's on average (2.4% of their mean size), and 0.05 eV at worst."], "search": "At each count the learned potential PET-MAD began 64 to 96 relaxations, of ordered and random arrangements and of changes to the lowest. Another learned potential also ranked the lowest, with short anneals. DFT relaxed up to 4 of each count, and a lower one may exist.", "reaction": "½ Cl2(g) → Cl*", "how_to_read": "A further copy's energy is the mean for those added since the row before. Structures have z from the clean slab's highest atom. Only the last listed copy vibrates, with everything else still, and it needn't be a typical one.", "clean_face_in_rev-vdW-DF2": {"sides_Å": [[12.88, 0.0], [-3.26, 9.66]], "repeats_of_its_smallest_cell": 6, "work_function_eV": 4.63, "highest_atoms_Å": "Si 4.67 4.68 -1.62; Si 7.90 1.46 -1.62; Si 11.11 4.68 -1.62; Si 1.46 1.46 -1.62; Si 1.44 7.89 -1.62; Si 7.88 7.90 -1.62; W 7.12 3.92 -1.21; W 10.36 0.70 -1.21; W 0.68 3.92 -1.21; W 3.92 0.70 -1.21; W 3.89 7.14 -1.21; W 10.33 7.14 -1.21; Si 6.29 6.27 -0.50; Si 9.53 3.05 -0.50; Si -0.15 6.27 -0.50; Si 3.09 3.05 -0.50; Si 3.06 9.49 -0.50; Si 9.50 9.49 -0.50; Si 5.70 2.22 0.00; Si 5.67 8.66 0.00; Si 12.14 2.22 0.00; Si -0.76 8.66 0.00; Si 2.47 5.44 0.00; Si 8.91 5.44 0.00"}, "layers": [{"copies": 1, "per_nm²": 0.8, "each_further_copy_eV": {"rev-vdW-DF2": -2.4, "r²SCAN+rVV10": -2.62, "optB88-vdW": -2.43, "RPBE": -2.19, "range": "0.43 eV, 18% of their mean size (0.22 eV without RPBE)", "signs": "agree"}, "in_rev-vdW-DF2": {"copies_by_their_bonds": {"Cl to 1 Si": 1}, "bonds_to_the_slab_Å": {"Cl–Si": "2.10"}, "mean_bader_charge_e": -0.74, "work_function_eV": 4.85, "largest_move_of_a_slab_atom_Å": 0.09, "the_last_copy's_wavenumbers_cm-1": "70 79 315", "structure_Å": "Cl 5.64 2.24 2.19"}}, {"copies": 4, "per_nm²": 3.2, "each_further_copy_eV": {"rev-vdW-DF2": -2.33, "r²SCAN+rVV10": -2.5, "optB88-vdW": -2.37, "RPBE": -2.12, "range": "0.38 eV, 16% of their mean size (0.17 eV without RPBE)", "signs": "agree"}, "mean_of_all_copies_eV": {"rev-vdW-DF2": -2.35, "r²SCAN+rVV10": -2.53, "optB88-vdW": -2.38, "RPBE": -2.14}, "in_rev-vdW-DF2": {"copies_by_their_bonds": {"Cl to 1 Si": 4}, "bonds_to_the_slab_Å": {"Cl–Si": "2.09"}, "to_the_nearest_other_copy_Å": "4.54", "mean_bader_charge_e": -0.72, "work_function_eV": 5.43, "largest_move_of_a_slab_atom_Å": 0.19, "the_last_copy's_wavenumbers_cm-1": "68 79 323", "structure_Å": "Cl 5.56 2.32 2.19; Cl 2.34 5.52 2.18; Cl 8.78 5.52 2.18; Cl -0.88 2.32 2.19"}}, {"copies": 6, "per_nm²": 4.8, "each_further_copy_eV": {"rev-vdW-DF2": -2.2, "r²SCAN+rVV10": -2.35, "optB88-vdW": -2.25, "RPBE": -1.97, "range": "0.38 eV, 17% of their mean size (0.15 eV without RPBE)", "signs": "agree"}, "mean_of_all_copies_eV": {"rev-vdW-DF2": -2.3, "r²SCAN+rVV10": -2.47, "optB88-vdW": -2.34, "RPBE": -2.08}, "in_rev-vdW-DF2": {"copies_by_their_bonds": {"Cl to 1 Si": 6}, "bonds_to_the_slab_Å": {"Cl–Si": "2.08"}, "to_the_nearest_other_copy_Å": "4.54", "mean_bader_charge_e": -0.71, "work_function_eV": 5.74, "largest_move_of_a_slab_atom_Å": 0.22, "the_last_copy's_wavenumbers_cm-1": "68 78 327", "structure_Å": "Cl 5.53 2.33 2.19; Cl 5.51 8.76 2.19; Cl -0.90 2.33 2.19; Cl 2.30 5.54 2.19; Cl -0.93 8.76 2.19; Cl 8.74 5.55 2.19"}}, {"copies": 8, "per_nm²": 6.4, "mean_of_all_copies_eV": {"rev-vdW-DF2": -2.11, "r²SCAN+rVV10": -2.29, "optB88-vdW": -2.17, "RPBE": -1.8}, "in_rev-vdW-DF2": {"copies_by_their_bonds": {"Cl to 1 Si": 6, "Cl to 1 Si and 1 W": 2}, "bonds_to_the_slab_Å": {"Cl–Si": "2.06 to 2.20", "Cl–W": "2.55"}, "to_the_nearest_other_copy_Å": "3.16 to 3.60", "mean_bader_charge_e": -0.7, "work_function_eV": 5.46, "largest_move_of_a_slab_atom_Å": 1.31, "the_last_copy_is_bonded": "Cl to 1 Si and 1 W", "the_last_copy's_wavenumbers_cm-1": "113 226 269", "structure_Å": "Cl 5.03 0.80 2.74; Cl 11.47 0.80 2.74; Cl 2.45 5.43 2.18; Cl 8.89 5.43 2.18; Cl -1.02 8.49 2.20; Cl 5.42 8.48 2.20; Cl -0.09 3.13 1.07; Cl 6.35 3.13 1.07"}}, {"copies": 10, "per_nm²": 8.0, "mean_of_all_copies_eV": {"rev-vdW-DF2": -1.95, "r²SCAN+rVV10": -2.11, "optB88-vdW": -2.02, "RPBE": -1.61}, "in_rev-vdW-DF2": {"copies_by_their_bonds": {"Cl to 1 Si": 9, "Cl to 1 Si and 1 W": 1}, "bonds_to_the_slab_Å": {"Cl–Si": "2.07 to 2.30", "Cl–W": "2.58"}, "to_the_nearest_other_copy_Å": "3.21 to 3.52", "mean_bader_charge_e": -0.7, "work_function_eV": 5.82, "largest_move_of_a_slab_atom_Å": 1.73, "the_last_copy_is_bonded": "Cl to 1 Si", "the_last_copy's_wavenumbers_cm-1": "97 128 325", "structure_Å": "Cl 5.59 8.60 2.20; Cl 5.94 12.31 2.01; Cl -1.19 8.78 2.20; Cl 5.65 0.18 2.43; Cl -0.37 1.91 2.18; Cl 3.29 2.37 2.45; Cl 2.52 5.69 2.14; Cl 6.10 3.20 1.08; Cl 8.33 6.05 2.20; Cl 11.88 5.40 2.09"}}, {"copies": 12, "per_nm²": 9.6, "mean_of_all_copies_eV": {"rev-vdW-DF2": -1.83, "r²SCAN+rVV10": -1.98, "optB88-vdW": -1.89, "RPBE": -1.42}, "in_rev-vdW-DF2": {"copies_by_their_bonds": {"Cl to 1 Si": 9, "Cl to 1 Si and 1 W": 3}, "bonds_to_the_slab_Å": {"Cl–Si": "2.05 to 2.32", "Cl–W": "2.53 to 2.63"}, "to_the_nearest_other_copy_Å": "3.12 to 3.36", "mean_bader_charge_e": -0.69, "work_function_eV": 5.59, "largest_move_of_a_slab_atom_Å": 1.73, "the_last_copy_is_bonded": "Cl to 1 Si and 1 W", "the_last_copy's_wavenumbers_cm-1": "133 171 312", "structure_Å": "Cl -0.09 2.96 1.04; Cl 8.72 5.85 2.16; Cl 2.06 5.31 2.23; Cl -1.30 9.63 2.32; Cl 9.80 2.67 2.33; Cl 2.06 8.67 2.13; Cl 8.47 9.82 2.53; Cl 4.13 2.29 2.70; Cl 6.69 2.74 0.97; Cl 5.43 5.57 1.96; Cl 5.32 8.89 2.15; Cl 11.62 6.75 0.98"}}, {"copies": 13, "per_nm²": 10.5, "mean_of_all_copies_eV": {"rev-vdW-DF2": -1.75, "r²SCAN+rVV10": -1.91, "optB88-vdW": -1.82, "RPBE": -1.33}, "in_rev-vdW-DF2": {"copies_by_their_bonds": {"Cl to 1 Si": 8, "Cl to 1 Si and 1 W": 3, "Cl to 2 Si": 2}, "bonds_to_the_slab_Å": {"Cl–Si": "2.05 to 2.60", "Cl–W": "2.53 to 2.56"}, "to_the_nearest_other_copy_Å": "2.99 to 3.29", "mean_bader_charge_e": -0.69, "work_function_eV": 5.43, "largest_move_of_a_slab_atom_Å": 1.49, "the_last_copy_is_bonded": "Cl to 1 Si and 1 W", "the_last_copy's_wavenumbers_cm-1": "175 222 321", "structure_Å": "Cl 2.53 4.94 2.22; Cl 7.16 0.38 1.54; Cl 6.22 3.33 1.07; Cl 1.54 8.04 1.96; Cl 8.35 5.97 2.21; Cl 11.83 0.77 2.85; Cl 0.25 2.94 1.09; Cl 9.89 3.07 2.01; Cl -1.49 9.03 2.20; Cl 4.03 1.84 2.76; Cl -0.93 5.74 2.05; Cl 4.93 7.14 2.80; Cl 6.66 9.00 1.01"}}, {"copies": 14, "per_nm²": 11.3, "mean_of_all_copies_eV": {"rev-vdW-DF2": -1.6, "r²SCAN+rVV10": -1.73, "optB88-vdW": -1.65, "RPBE": -1.13}, "in_rev-vdW-DF2": {"copies_by_their_bonds": {"Cl to 1 Si": 9, "Cl to 1 Si and 1 W": 3, "Cl to 3 Si": 1, "Cl to 2 Si and 1 W": 1}, "bonds_to_the_slab_Å": {"Cl–Si": "2.06 to 2.71", "Cl–W": "2.51 to 2.57"}, "to_the_nearest_other_copy_Å": "2.83 to 3.24", "mean_bader_charge_e": -0.68, "work_function_eV": 5.64, "largest_move_of_a_slab_atom_Å": 1.47, "the_last_copy_is_bonded": "Cl to 1 Si and 1 W", "the_last_copy's_wavenumbers_cm-1": "190 220 261", "structure_Å": "Cl 2.45 8.59 2.33; Cl 8.30 5.65 2.21; Cl 3.87 2.14 2.64; Cl 7.44 0.77 0.72; Cl 9.19 9.26 2.07; Cl -0.05 2.92 1.02; Cl -0.65 8.46 2.17; Cl -1.39 5.40 2.09; Cl 10.17 2.14 2.68; Cl 1.92 1.03 0.26; Cl 6.06 8.49 2.34; Cl 1.88 5.39 2.19; Cl 6.28 3.40 1.06; Cl 4.67 6.04 1.10"}}, {"copies": 16, "per_nm²": 12.9, "mean_of_all_copies_eV": {"rev-vdW-DF2": -1.49, "r²SCAN+rVV10": -1.63, "optB88-vdW": -1.54, "RPBE": -1.0}, "in_rev-vdW-DF2": {"copies_by_their_bonds": {"Cl to 1 Si": 10, "Cl to 1 Si and 1 W": 4, "Cl to 2 Si": 2}, "bonds_to_the_slab_Å": {"Cl–Si": "2.07 to 2.37", "Cl–W": "2.55 to 2.60"}, "to_the_nearest_other_copy_Å": "2.94 to 3.04", "mean_bader_charge_e": -0.69, "work_function_eV": 5.56, "largest_move_of_a_slab_atom_Å": 1.58, "the_last_copy_is_bonded": "Cl to 1 Si and 1 W", "the_last_copy's_wavenumbers_cm-1": "164 213 317", "structure_Å": "Cl 11.87 2.02 2.25; Cl 0.19 9.11 0.97; Cl 6.63 9.11 0.97; Cl 7.72 4.67 2.98; Cl 10.23 4.26 1.08; Cl 5.49 6.57 2.47; Cl 8.57 1.86 2.00; Cl 5.43 2.02 2.25; Cl 2.20 6.80 0.83; Cl 1.28 4.67 2.99; Cl 3.61 8.96 2.54; Cl 3.79 4.26 1.08; Cl 2.13 1.87 2.00; Cl -2.83 8.96 2.54; Cl -0.95 6.57 2.47; Cl 8.65 6.80 0.84"}}, {"copies": 18, "per_nm²": 14.5, "mean_of_all_copies_eV": {"rev-vdW-DF2": -0.85, "r²SCAN+rVV10": -0.93, "optB88-vdW": -0.88, "RPBE": -0.32}, "in_rev-vdW-DF2": {"copies_by_their_bonds": {"Cl to 1 Si": 12, "Cl to 4 Si": 6}, "bonds_to_the_slab_Å": {"Cl–Si": "2.12 to 2.43"}, "to_the_nearest_other_copy_Å": "2.86 to 2.87", "mean_bader_charge_e": -0.74, "work_function_eV": 6.19, "largest_move_of_a_slab_atom_Å": 1.3, "the_last_copy_is_bonded": "Cl to 1 Si", "the_last_copy's_wavenumbers_cm-1": "145 221 305", "structure_Å": "Cl 0.63 0.64 0.62; Cl 7.05 7.08 0.63; Cl 7.07 0.64 0.62; Cl 3.84 3.86 0.63; Cl 0.61 7.08 0.63; Cl 10.28 3.86 0.62; Cl 2.19 8.67 2.40; Cl -1.01 5.45 2.40; Cl 8.63 8.67 2.40; Cl 8.66 2.23 2.40; Cl 5.42 5.45 2.40; Cl 2.22 2.23 2.40; Cl 5.42 8.68 2.37; Cl 2.21 5.46 2.37; Cl -1.02 8.68 2.37; Cl -0.99 2.24 2.37; Cl 8.65 5.46 2.37; Cl 5.44 2.24 2.37"}}], "denser_layers": "The search stopped once further copies bound over 3.5 eV more weakly than a lone one on PET-MAD. ", "unevenness": "In rev-vdW-DF2 these counts lie above patches of a thinner and a denser layer: 14 (0.75 eV a cell). Either the copies gather into islands, or the denser layer rebuilds the face, or the cell or the search missed a lower arrangement.", "whether_the_methods_agree_on_further_copies": {"margin_eV": 0.05, "on_each_member's_sign": {"agree": 3, "disagree": 0}, "on_each_pair's_order": {"agree": 3, "disagree": 0}}, "doubts": ["Some of these results are doubtful; see the notes after them."], "notes_on_the_results": {"doubts": ["With 8, 10, 12, 13, 14, 16, 18 in the cell, atoms of the slab move by up to 1.7 Å, which the listed structures don't show. So those energies include a lifting of atoms or a rebuilding of the face, which wasn't searched for itself. They can lie several eV a cell above the lowest, so no further copy's energy is listed between such a row and the next."]}, "run_times": ["a search for a fragment's layers with the learned potential PET-MAD (102 atoms): 2,910 s on 16 vCPUs (AMD EPYC).", "anneals by molecular dynamics, and relaxations with a learned potential, and not DFT, 10 runs (85 to 102 atoms): 85 to 142 s each on one shared H100.", "relaxations with a learned potential, and not DFT, 10 runs (85 to 102 atoms): 1 to 2 s each on one shared H100.", "rev-vdW-DF2 relaxation of a slab in our DFT code, 31 runs (84 to 102 atoms): 26 to 283 s each on 16 vCPUs (AMD EPYC).", "rev-vdW-DF2 single point on a slab in our DFT code, with a search for lower electronic states, 12 runs (84 to 102 atoms): 16 to 503 s each on 16 vCPUs (AMD EPYC).", "r²SCAN+rVV10 single point on a slab in our DFT code, with a search for lower electronic states, 11 runs (84 to 102 atoms): 82 to 192 s each on 16 vCPUs (AMD EPYC).", "optB88-vdW single point on a slab in our DFT code, with a search for lower electronic states, 11 runs (84 to 102 atoms): 29 to 73 s each on 16 vCPUs (AMD EPYC).", "RPBE single point on a slab in our DFT code, with a search for lower electronic states, 11 runs (84 to 102 atoms): 19 to 53 s each on 16 vCPUs (AMD EPYC).", "rev-vdW-DF2 force constants of an adsorbate by finite differences in our DFT code, 10 runs (85 to 102 atoms): 105 to 148 s each on 16 vCPUs (AMD EPYC)."]}